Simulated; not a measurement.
{"formula": "C9H13NO3", "space_group": "P2_1", "property": "electric field gradients and quadrupole couplings", "method": {"name": "r²SCAN+rVV10", "program": "dft", "known_error": "In our tests on 74 crystals, 83 quadrupole couplings of various elements lay typically 10% from the measured ones, and within 25% four times in five, though small ones can be far off."}, "notes": ["The gradients are for atoms at rest. Vzz is the tensor's principal value of largest size. A coupling is the size of eQVzz/h, for the isotope's tabulated quadrupole moment Q (Stone, IAEA, INDC(NDS)-0833, 2021). A site's number counts its element's sites in the structure's order.", "Our tests had no ²H, and no ¹⁴N in a molecule. Where water or a CH₃, NH₃ or NH₄ group turns, a measured coupling is an average, and can be far smaller.", "The remaining notes are on the crystal's structure and ground state.", "In a crystal of molecules, the gap in r²SCAN+rVV10 was typically 35 to 45% narrower than by G₀W₀ in our tests."], "caution": "Some of these results are doubtful; see the notes after them.", "values": {"sites": {"C1": {"Vzz_1e21_V_per_m2": 1.87, "asymmetry": 0.18}, "C2": {"Vzz_1e21_V_per_m2": 3.27, "asymmetry": 0.11}, "C3": {"Vzz_1e21_V_per_m2": -2.72, "asymmetry": 0.17}, "C4": {"Vzz_1e21_V_per_m2": 1.97, "asymmetry": 0.64}, "C5": {"Vzz_1e21_V_per_m2": 3.49, "asymmetry": 0.18}, "C6": {"Vzz_1e21_V_per_m2": -3.23, "asymmetry": 0.44}, "C7": {"Vzz_1e21_V_per_m2": 3.52, "asymmetry": 0.03}, "C8": {"Vzz_1e21_V_per_m2": 2.05, "asymmetry": 0.15}, "C9": {"Vzz_1e21_V_per_m2": 2.19, "asymmetry": 0.22}, "H1": {"Vzz_1e21_V_per_m2": 2.53, "asymmetry": 0.05, "isotope": "2H", "quadrupole_coupling_size_MHz": 0.175, "highest_NQR_line_MHz": 0.133}, "H2": {"Vzz_1e21_V_per_m2": 2.81, "asymmetry": 0.09, "isotope": "2H", "quadrupole_coupling_size_MHz": 0.194, "highest_NQR_line_MHz": 0.15}, "H3": {"Vzz_1e21_V_per_m2": 1.9, "asymmetry": 0.1, "isotope": "2H", "quadrupole_coupling_size_MHz": 0.131, "highest_NQR_line_MHz": 0.102}, "H4": {"Vzz_1e21_V_per_m2": 2.53, "asymmetry": 0.2, "isotope": "2H", "quadrupole_coupling_size_MHz": 0.175, "highest_NQR_line_MHz": 0.14}, "H5": {"Vzz_1e21_V_per_m2": 2.03, "asymmetry": 0.03, "isotope": "2H", "quadrupole_coupling_size_MHz": 0.14, "highest_NQR_line_MHz": 0.106}, "H6": {"Vzz_1e21_V_per_m2": 2.68, "asymmetry": 0.08, "isotope": "2H", "quadrupole_coupling_size_MHz": 0.185, "highest_NQR_line_MHz": 0.143}, "H7": {"Vzz_1e21_V_per_m2": 2.77, "asymmetry": 0.07, "isotope": "2H", "quadrupole_coupling_size_MHz": 0.192, "highest_NQR_line_MHz": 0.147}, "H8": {"Vzz_1e21_V_per_m2": 3.39, "asymmetry": 0.1, "isotope": "2H", "quadrupole_coupling_size_MHz": 0.234, "highest_NQR_line_MHz": 0.182}, "H9": {"Vzz_1e21_V_per_m2": 2.76, "asymmetry": 0.08, "isotope": "2H", "quadrupole_coupling_size_MHz": 0.191, "highest_NQR_line_MHz": 0.147}, "H10": {"Vzz_1e21_V_per_m2": 2.67, "asymmetry": 0.09, "isotope": "2H", "quadrupole_coupling_size_MHz": 0.185, "highest_NQR_line_MHz": 0.143}, "H11": {"Vzz_1e21_V_per_m2": 2.96, "asymmetry": 0.07, "isotope": "2H", "quadrupole_coupling_size_MHz": 0.205, "highest_NQR_line_MHz": 0.157}, "H12": {"Vzz_1e21_V_per_m2": 2.77, "asymmetry": 0.08, "isotope": "2H", "quadrupole_coupling_size_MHz": 0.192, "highest_NQR_line_MHz": 0.148}, "H13": {"Vzz_1e21_V_per_m2": 2.87, "asymmetry": 0.07, "isotope": "2H", "quadrupole_coupling_size_MHz": 0.198, "highest_NQR_line_MHz": 0.152}, "O1": {"Vzz_1e21_V_per_m2": 13.9, "asymmetry": 0.45, "isotope": "17O", "quadrupole_coupling_size_MHz": 8.58, "highest_NQR_line_MHz": 2.48}, "O2": {"Vzz_1e21_V_per_m2": 15.5, "asymmetry": 1.0, "isotope": "17O", "quadrupole_coupling_size_MHz": 9.6, "highest_NQR_line_MHz": 2.54}, "O3": {"Vzz_1e21_V_per_m2": 14.9, "asymmetry": 0.78, "isotope": "17O", "quadrupole_coupling_size_MHz": 9.24, "highest_NQR_line_MHz": 2.53}, "N": {"Vzz_1e21_V_per_m2": -3.31, "asymmetry": 0.98, "isotope": "14N", "quadrupole_coupling_size_MHz": 1.64, "highest_NQR_line_MHz": 1.63}}}, "structure": {"cell": {"a": 7.756, "b": 6.636, "c": 8.572, "beta": 98.31}, "sites": [["C", "2a", 0.0914, 0, 0.4492], ["C", "2a", 0.135, 0.9845, 0.7441], ["C", "2a", 0.1427, 0.9654, 0.3017], ["C", "2a", 0.1876, 0.926, 0.5873], ["C", "2a", 0.2433, 0.1648, 0.8078], ["C", "2a", 0.2973, 0.8543, 0.2964], ["C", "2a", 0.3165, 0.3739, 0.0464], ["C", "2a", 0.3357, 0.8105, 0.5788], ["C", "2a", 0.39, 0.7747, 0.4333], ["H", "2a", -0.0039, 0.0269, 0.7254], ["H", "2a", 0.0266, 0.5864, 0.5455], ["H", "2a", 0.0761, 0.348, 0.9116], ["H", "2a", 0.0836, 0.7164, 0.8338], ["H", "2a", 0.1397, 0.1402, 0.0238], ["H", "2a", 0.2381, 0.2841, 0.7196], ["H", "2a", 0.2649, 0.4287, 0.1502], ["H", "2a", 0.2653, 0.8501, 0.0669], ["H", "2a", 0.3508, 0.5007, 0.9766], ["H", "2a", 0.3787, 0.1184, 0.8391], ["H", "2a", 0.4083, 0.7463, 0.6846], ["H", "2a", 0.4313, 0.2813, 0.082], ["H", "2a", 0.5048, 0.684, 0.4258], ["O", "2a", 0.0504, 0.0294, 0.1672], ["O", "2a", 0.1663, 0.8314, 0.8608], ["O", "2a", 0.357, 0.8249, 0.1562], ["N", "2a", 0.1821, 0.2511, 0.9501]], "relaxed_in": "r²SCAN+rVV10", "starting_structure": "a measured one from the Crystallography Open Database"}, "ground_state": {"method": "r²SCAN+rVV10", "program": "dft", "energy_above_hull_meV_per_atom": 159, "magnetic_order": "none"}, "notes_on_the_results": {"notes": ["By Löwdin's projections, N's p orbital along the axis of Vzz holds 1.43 electrons, and the two across it 1.27 each on average. These counts move charge from anions to cations, so they compare only between sites with like neighbours, and to about 0.03 electron. In our tests an imbalance of under 0.2 electron followed the gradient poorly.", "Where the asymmetry is near 1, Vzz's sign and axis say little."]}, "run_times": {"this_property": ["r²SCAN+rVV10 single point with electric field gradients (52 atoms, 90 k-points): 22 s on 16 vCPUs (AMD EPYC).", "r²SCAN+rVV10 single point (52 atoms, 90 k-points): 38 s on 16 vCPUs (AMD EPYC).", "Together these used 16 vCPU-minutes."]}}